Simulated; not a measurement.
{"formula": "FeTe2", "space_group": "Pnnm", "property": "the gap in a hybrid made for molecules, with unscreened exchange at long range", "method": {"name": "a long-range corrected hybrid, starting from the crystal as relaxed in r²SCAN", "program": "dft", "settings": {"hybrid": "CAM-B3LYP"}, "run_in": "CAM-B3LYP", "as_run": ["The DFT code calculated the crystal as relaxed in r²SCAN, with no atom moved, in CAM-B3LYP, which has 19% exact exchange at short range and 65% at long range, with parameters fitted to molecules."], "in_general": "CAM-B3LYP (Yanai et al., 2004) and LC-ωPBE (Vydrov and Scuseria, 2006) lack a crystal's screening. Spin–orbit coupling and zero-point motion are left out. Allowing for those, in our tests CAM-B3LYP's gaps were 1 to 3 eV too wide in semiconductors and main-group oxides, and LC-ωPBE's 4 to 5, reaching 5 and 7 with partly filled d shells. CAM-B3LYP was within about 1 eV in alkali halides and alkaline-earth fluorides. The DFT code gives the levels and the moments. Our own scripts find the band edges, taking levels between the k-mesh's points from a like hybrid of shorter range.", "caveats": ["If this gap lies between the filled and the empty d levels of Fe, a hybrid may overstate it, since in pyrite HSE06 sets such levels over 1 eV farther apart than GW does (Zhang and Jiang, 2021, Front. Chem. 9, 747972).", "Spin–orbit coupling, which is left out, may narrow this gap. In our tests on 257 tellurides, pooled over methods from PBE and r²SCAN to hybrids and G₀W₀, it took 0.2 eV off the gap in the median, and up to 0.6."]}, "notes": ["The DFT code calculated the crystal as relaxed in r²SCAN, with no atom moved, in CAM-B3LYP, which has 19% exact exchange at short range and 65% at long range, with parameters fitted to molecules."], "structure": {"cell": {"a": 5.246, "b": 6.246, "c": 3.88}, "sites": [["Fe", "2a", 0, 0, 0], ["Te", "4g", 0.2241, 0.363, 0]], "relaxed_in": "r²SCAN", "starting_structure": "a calculated one from the Materials Project"}, "values": {"band_gap_by_CAM-B3LYP_in_eV": 3.57}, "notes_on_the_results": {"notes": ["Band gap (CAM-B3LYP): 3.57 eV, indirect, from a point near k = (0.29, 0, 0) to a point near k = (0, 0.4, 0). The least direct gap is 4.03 eV, at a point near k = (0.29, 0, 0). If this gap lies between the filled and the empty d levels of Fe, a hybrid may overstate it, since in pyrite HSE06 sets such levels over 1 eV farther apart than GW does (Zhang and Jiang, 2021, Front. Chem. 9, 747972). Spin–orbit coupling, which is left out, may narrow this gap. In our tests on 257 tellurides, pooled over methods from PBE and r²SCAN to hybrids and G₀W₀, it took 0.2 eV off the gap in the median, and up to 0.6. r²SCAN's own gap is 0.43 eV, from a point near k = (0.29, 0, 0) to the zone-boundary point k = (0, 0.5, 0.5), and its least direct gap is 0.90 eV. Here k is in the reciprocal axes of the conventional cell."]}, "run_times": {"this_calculation": ["CAM-B3LYP single point (6 atoms, 175 k-points): 33 s on 16 vCPUs (AMD EPYC).", "The DFT code, double-range-separated hybrid single point with band energies (6 atoms, 175 k-points, bands at 12 k-points): 2.0 min on 16 vCPUs (AMD EPYC).", "Together these used 42 vCPU-minutes."]}}